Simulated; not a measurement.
{"formula": "LiV3O8", "space_group": "P2_1/m", "property": "the electronic and static permittivities, Born charges and optical vibrations at Γ", "method": {"name": "the dielectric response, starting from the crystal as relaxed in HSEsol", "program": "our DFT code", "run_in": "HSEsol", "as_run": ["Our DFT code calculated the response to a field and the vibrations at Γ by perturbation theory in HSEsol, for the relaxed crystal. The force constants come from a coarser k-mesh than usual, and are corrected by the change that r²SCAN shows between the two."], "by_quantity": ["birefringence: HSEsol, of the electrons alone, at long wavelengths; in size", "refractive index: HSEsol, of the electrons alone, at long wavelengths"], "in_general": "Perturbation theory gives the electronic permittivity and, except in most magnets, the Born charges. Where it can't take the ground state's functional, another stands in. Harmonic vibrations give the ions' part. Against measurements, r²SCAN's electronic permittivity was typically 5% off (HSE06's 2%), at worst 31% high or 66% low, and the top frequency 3%. Across 120 crystals, r²SCAN's static permittivity was typically 4% off below 20, and 21% above. Our DFT code gives the electrons' response and force constants. A repeat uses VASP. Our own scripts take slopes where runs give only forces or Berry phases, impose symmetry and sum rules, find the modes, and apply Gonze and Lee's formulas.", "caveats": ["Those differ slightly, which adds to the error of any difference between the runs, and can by itself fail a check."]}, "notes": ["Our DFT code calculated the response to a field and the vibrations at Γ by perturbation theory in HSEsol, for the relaxed crystal. The force constants come from a coarser k-mesh than usual, and are corrected by the change that r²SCAN shows between the two."], "caution": "Some of these results are doubtful; see the notes after them.", "values": {"electronic_permittivity": 4.57, "static_permittivity": null, "refractive_index": 2.138, "birefringence": 0.437, "lowest_optical_vibration_at_Γ_in_cm⁻¹": -31, "highest_vibration_at_Γ_without_the_longitudinal_shift_in_cm⁻¹": 1122, "highest_vibration_at_Γ_with_the_longitudinal_shift_in_cm⁻¹": 1124}, "structure": {"cell": {"a": 6.651, "b": 3.524, "c": 11.612, "beta": 104.88}, "sites": [["Li", "2e", 0.1813, 0.25, 0.1819], ["V", "2e", 0.6948, 0.25, 0.0381], ["V", "2e", 0.7311, 0.25, 0.3081], ["V", "2e", 0.8734, 0.25, 0.5818], ["O", "2e", 0.0506, 0.25, 0.4276], ["O", "2e", 0.1819, 0.25, 0.6754], ["O", "2e", 0.3933, 0.25, 0.96], ["O", "2e", 0.5055, 0.25, 0.2225], ["O", "2e", 0.6733, 0.25, 0.452], ["O", "2e", 0.7683, 0.25, 0.6888], ["O", "2e", 0.8204, 0.25, 0.9389], ["O", "2e", 0.8709, 0.25, 0.1731]], "relaxed_in": "HSEsol", "starting_structure": "a calculated one from the Materials Project"}, "notes_on_the_results": {"notes": ["Electronic permittivity ε∞, with the ions held: 5.26 along b, and from 3.45 to 5.00 in the plane of a and c, with a mean of 4.57. Well below the gap and above the vibrations, the mean gives a refractive index of 2.138, and the birefringence is 0.437.", "Born charges in e, as means over directions, with their range over an element's sites: Li +1.47, V +4.82 to +5.65, O −2.80 to −1.46.", "The static permittivity is too unsure to count as a result. A polar vibration, at 27i cm⁻¹, is too near zero to tell whether the crystal would distort, since for such a vibration a real frequency under 48 cm⁻¹ can't be told from an imaginary one. From the electrons and the real vibrations alone, the static permittivity would be 50.7 along b, and from 7.11 to 31.2 in the plane of a and c, with a mean of 29.7.", "Optical vibrations at Γ, without the longitudinal shift, run from 31i to 1122 cm⁻¹, and number 69. Other imaginary ones lie at 27i cm⁻¹. The lowest one's kinetic energy is 96% Li, and the highest one's 74% O and 26% V. With the field that a long polar wave brings, the highest frequency in any direction is 1124 cm⁻¹."], "on_the_method": {"caveats": ["Other imaginary ones lie at 27i cm⁻¹.", "The static permittivity is too unsure to count as a result. A polar vibration, at 27i cm⁻¹, is too near zero to tell whether the crystal would distort, since for such a vibration a real frequency under 48 cm⁻¹ can't be told from an imaginary one."]}}, "run_times": {"this_calculation": ["Our DFT code, HSEsol DFPT Γ-point phonons with their ground state (24 atoms, 18 k-points): 46 min on 16 vCPUs (Intel Xeon).", "Our DFT code, r²SCAN DFPT Γ-point phonons with their ground state (24 atoms, 18 k-points): 5.5 min on 16 vCPUs (AMD EPYC).", "Our DFT code, r²SCAN DFPT Γ-point phonons with their ground state (24 atoms, 60 k-points): 59 s on 16 vCPUs (Intel Xeon).", "Our DFT code, HSEsol single point (24 atoms, 18 k-points): 55 s on 16 vCPUs (Intel Xeon).", "Our DFT code, HSEsol DFPT permittivity and Born charges with their ground state (24 atoms, 18 k-points): 8.6 min on 16 vCPUs (Intel Xeon).", "Together these used 17 vCPU-hours."]}}